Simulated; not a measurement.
{"formula": "Sc2O2Te", "space_group": "I4/mmm", "property": "dielectric response", "method": {"name": "r²SCAN perturbation theory, at 0 K", "program": "dft", "known_error": "In our tests against measurements, in r²SCAN, electronic permittivities over 5, in transition metals' compounds, were typically 16% too high (12 crystals), and static ones over 40 were from 6 to 130% too high, the largest worst (8, mostly measured at room temperature)."}, "notes": ["In our tests on crystals that have gaps under 1.5 eV and no Pb or Bi, the electronic permittivity was up to 40% off.", "The indices and the reflectance, at normal incidence, hold well below the gap and above the vibrations, and the polarisability is by Clausius and Mossotti's relation. A single permittivity is a mean over directions, and the single index and the reflectance follow from the mean electronic permittivity. The principal indices are listed lowest first, and the birefringence is their spread.", "Tensors have x along a and y in the plane of a and b, and a Born tensor is that of the atom at its site's listed position, with a row for each direction of the field.", "The listed frequencies are harmonic, at Γ and transverse, with each degenerate set given once. Stability away from Γ wasn't calculated.", "The values leave out spin–orbit coupling."], "caution": "The crystal's structure or ground state is in some doubt; see the notes after the results.", "values": {"static_permittivity": 54.0, "electronic_permittivity": 8.58, "ionic_permittivity": 45.4, "refractive_index": 2.93, "principal_refractive_indices": [2.619, 3.073, 3.073], "birefringence": 0.455, "reflectance_below_the_gap": 0.241, "electronic_polarisability_Å3_per_formula_unit": 13.9, "static_permittivity_tensor": [[70.4, 0, 0], [0, 70.4, 0], [0, 0, 21.2]], "electronic_permittivity_tensor": [[9.44, 0, 0], [0, 9.44, 0], [0, 0, 6.86]], "born_charges_e": [{"site": "Sc", "mean": 4.47, "tensor": [[4.67, 0, 0], [0, 4.67, 0], [0, 0, 4.07]]}, {"site": "O", "mean": -3.1, "tensor": [[-3.11, 0, 0], [0, -3.11, 0], [0, 0, -3.07]]}, {"site": "Te", "mean": -2.74, "tensor": [[-3.11, 0, 0], [0, -3.11, 0], [0, 0, -1.99]]}], "infrared_active_frequencies_cm-1": [51, 132, 393, 451], "permittivity_that_each_adds": [35.3, 3.11, 5.32, 1.67], "other_optical_frequencies_cm-1": [217, 338, 361, 561], "highest_polar_longitudinal_frequency_cm-1": 602}, "structure": {"cell": {"a": 3.712, "c": 11.776}, "sites": [["Sc", "4e", 0, 0, 0.3325], ["O", "4d", 0, 0.5, 0.25], ["Te", "2a", 0, 0, 0]], "relaxed_in": "r²SCAN", "starting_structure": "a calculated one from the Alexandria database"}, "ground_state": {"method": "r²SCAN", "program": "dft", "energy_above_hull_meV_per_atom": 47, "magnetic_order": "none"}, "notes_on_the_results": {"notes": ["Of the 45.4 that the ions add to the mean permittivity, 35.3 comes from the vibration at 51 cm⁻¹ (kinetic energy 49% Te and 41% Sc) and 5.32 from that at 393 cm⁻¹ (77% O and 23% Sc). The polar vibrations' mean frequency, weighted by what each adds and taken over inverse squares, is 58 cm⁻¹.", "The lowest optical vibration's kinetic energy is 49% Te and 41% Sc, and the highest one's 99% O.", "The structure's symmetry forbids piezoelectricity.", "The remaining notes are on the crystal's structure and ground state.", "Learned potentials relaxed some other structures of this formula and put them higher, and DFT didn't calculate them, so one may still be lower.", "In r²SCAN, a gap as narrow as this crystal's is often half the real one, or less."]}, "run_times": {"this_property": ["r²SCAN DFPT Γ-point phonons, permittivity and Born charges with their ground state (5 atoms, 200 k-points, 11×11×11 k-mesh for the density and further k-points of its own for the field's response): 2.1 min on 4 vCPUs (Intel Xeon).", "r²SCAN DFPT Γ-point phonons with their ground state (5 atoms, 800 k-points): 15 s on 16 vCPUs (AMD EPYC).", "Together these used 12 vCPU-minutes."]}}